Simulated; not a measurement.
{"material": "amorphous SiO₂/largely crystalline HfO₂ with an oxide layer of 50% Ta and 50% Y", "family": "dipole layers between amorphous silica and largely crystalline hafnia", "design": {"dopant": "Y", "codopant": "Ta", "share": 50}, "added_cations_1e14_per_cm2": {"Ta": 3.63, "Y": 3.63}, "method": "Learned potentials made this structure. NEP89 quenched the two films, and PET-MAD relaxed them, and then, with every mass set to 25 u, melted the middle of the stack at 5000 K, held it at 3200 K for 4.5 ps, cooled it to 1400 K in 9 ps and then to 100 K, and relaxed it. r²SCAN at 500 eV (PAW, Γ point, dipole correction) then relaxed it for up to 12 steps, towards 0.12 eV/Å. Atoms tagged 0 stayed where the potentials put them, and those tagged 2 moved as one body. The undoped stacks' and crystalline oxides' values were calculated beforehand in the DFT code, with the same PAW files. A threshold shift is the vacuum step of a blank, which is the same stack with a layer of HfO₂, less this stack's.", "check_against_measurements": "This method missed its check: for six elements, differences between mean shifts were 0.32 V off, where 0.25 was allowed and predicting no change gives 0.44. That supports a large change's direction, and not its size. The other quantities are unchecked. Measured with Y alone, in other stacks: −0.14 V for 0.1 nm of its oxide, and −0.22 V for 0.7 nm (Zheng et al., IEEE Transactions on Electron Devices, 2022).", "limits": "There is no silicon channel, gate metal or fixed charge, and the layer was put at the interface by hand. The potentials have no explicit long-range electrostatics. PET-MAD's energies favour large dipoles more than r²SCAN's do, so it probably exaggerates differences between layers. The slab's free faces can set its gap. The melt's height is fixed by an assumed volume for each oxide, which the added thickness mostly repeats.", "note": "This is one small glass. Its step scatters from glass to glass by 0.6 to 1.2 V, depending on the layer, so only the mean of many is a prediction. A state's shares are as the DFT code divides it among the atoms, and another division would give other shares.", "zero_of_the_shifts": "The blank only adds HfO₂ to HfO₂, which should shift nothing, yet its vacuum step lies 0.26 ± 0.05 V from that of the stack with no layer, for an unknown cause. So the zero of these shifts is unsure by about that much, and those from the blank were mostly more negative than the measured ones. This layer's mean shift is negative from the blank and positive from the stack with no layer, so the calculation doesn't show which way it moves a threshold.", "threshold_shift_of_all_cells_V": {"mean": -0.255, "standard_error": 0.076, "cells": 125, "mean_from_the_stack_with_no_layer": 0.014}, "r2SCAN": {"vacuum_step_hafnia_less_silica_eV": -2.131, "slab_gap_eV": 3.452, "highest_filled_state_shares": {"Si": 0.03, "O": 0.95, "Hf": 0.0, "Y": 0.02, "Ta": 0.0}, "lowest_empty_state_shares": {"Si": 0.0, "O": 0.36, "Hf": 0.18, "Y": 0.01, "Ta": 0.45}, "threshold_shift_V": 0.438, "largest_force_left_eV_per_angstrom": 0.109, "dopants": {"Ta": {"effective_coordination_number": 5.44, "oxygen_bond_angstrom": 1.971, "share_of_its_oxygens_on_Si": 0.38, "share_of_its_oxygens_on_Hf": 0.54}, "Y": {"effective_coordination_number": 5.49, "oxygen_bond_angstrom": 2.26, "share_of_its_oxygens_on_Si": 0.45, "share_of_its_oxygens_on_Hf": 0.5}}, "Si_O_Si_bridges": 40, "oxygens_on_one_Si": 16, "O_O_bonds": 0}, "structure_from_the_learned_potentials": {"cell_angstrom": [10.5, 10.5, 30.0], "elements": "Si O O O O O Si O O O O O Si Si O Si O O O Si O O O Si O Si Si Si O O Si Si O Si Si Si O O O Si Si O Si O O Si O O O O O Si O Si O O O O Si O Si O Si O O O O O O O O O O O O O O O Hf Hf O O O O O Hf Hf Hf Hf O O O O O O O Hf O Hf Hf O Hf O Hf Hf O O O O O Hf O O O O O O Hf O O O Hf O O Hf Hf O Hf O O Hf O Hf Hf O Hf O O O O O O Hf Hf Y Ta O Ta O O O Y Ta Ta O O O O O O O Y O Y O O O O", "tags": "110111110011111110000100100001110110001000001000001010101010001011100111111222121221212111212211212222212221112112122112121111122212212211122211111111111111111111111111", "positions_angstrom": [[9.315, 3.175, 11.636], [3.378, 1.825, 17.38], [5.498, 1.942, 8.064], [5.423, 3.752, 12.145], [6.991, 3.836, 15.676], [3.479, 7.46, 10.63], [2.462, 6.586, 9.755], [0.559, 8.412, 11.85], [8.62, 5.064, 6.964], [3.021, 6.167, 8.27], [4.03, 1.574, 12.717], [2.034, 4.779, 13.41], [5.035, 2.685, 13.333], [10.26, 3.475, 17.218], [9.476, 3.362, 15.819], [6.677, 4.77, 11.988], [5.486, 8.349, 12.09], [2.45, 4.68, 6.061], [6.457, 4.384, 8.293], [3.416, 8.642, 6.525], [3.221, 0.674, 7.704], [8.502, 6.002, 9.331], [1.993, 8.897, 7.321], [6.089, 3.212, 7.241], [7.211, 5.226, 13.476], [8.752, 9.887, 7.586], [2.376, 6.126, 6.755], [6.188, 8.374, 8.076], [5.011, 3.895, 6.238], [9.142, 2.484, 13.103], [1.566, 4.36, 11.934], [2.948, 1.531, 11.526], [9.232, 0.253, 6.286], [6.602, 7.694, 11.09], [6.938, 5.405, 15.098], [0.744, 7.982, 7.847], [3.233, 3.182, 8.056], [9.786, 8.64, 7.758], [1.059, 7.442, 9.372], [7.53, 5.58, 8.08], [8.826, 3.444, 6.865], [0.48, 1.343, 7.904], [0.002, 1.269, 6.344], [3.533, 9.895, 5.494], [1.933, 5.395, 10.71], [3.462, 3.5, 6.457], [7.404, 2.807, 6.394], [4.726, 8.61, 7.458], [8.807, 0.345, 8.905], [3.287, 2.171, 5.55], [6.284, 6.058, 11.097], [3.953, 1.818, 8.605], [1.996, 0.232, 11.528], [2.821, 0.724, 6.097], [10.405, 4.432, 11.789], [9.991, 2.781, 5.937], [2.049, 2.881, 11.546], [9.069, 2.975, 8.407], [4.021, 7.694, 12.177], [6.768, 6.92, 7.658], [9.789, 1.638, 8.964], [0.836, 6.633, 6.917], [1.534, 9.483, 12.498], [7.237, 9.408, 7.412], [3.806, 1.535, 10.148], [9.908, 2.085, 10.551], [7.916, 3.927, 11.305], [3.229, 7.18, 5.844], [1.272, 0.677, 5.583], [8.098, 7.932, 11.545], [8.477, 0.878, 15.541], [6.221, 8.416, 9.675], [8.985, 6.827, 18.874], [4.086, 4.246, 18.667], [8.923, 5.16, 20.849], [9.994, 5.308, 24.456], [1.937, 5.314, 24.496], [7.505, 3.566, 22.688], [2.465, 9.03, 15.235], [0.789, 0.059, 24.076], [8.841, 0.365, 18.767], [10.031, 3.558, 22.499], [1.938, 8.808, 24.496], [6.094, 1.621, 17.238], [4.738, 5.32, 24.437], [10.151, 0.107, 20.352], [3.369, 8.813, 22.961], [10.428, 3.527, 20.434], [2.307, 5.335, 18.409], [3.637, 0.057, 19.115], [4.74, 1.819, 24.439], [6.187, 9.93, 18.523], [10.031, 7.06, 22.5], [4.78, 7.065, 22.479], [8.891, 1.896, 20.833], [6.095, 1.653, 20.283], [8.622, 5.316, 22.984], [1.072, 7.196, 18.54], [8.621, 1.816, 22.983], [0.789, 7.061, 24.078], [7.507, 7.068, 22.688], [6.03, 0.068, 24.071], [4.739, 8.817, 24.435], [2.393, 8.707, 19.086], [0.79, 3.56, 24.078], [2.251, 0.06, 22.678], [4.779, 3.563, 22.483], [0.564, 2.06, 17.402], [2.574, 7.061, 15.082], [3.707, 5.291, 20.928], [6.031, 3.567, 24.07], [6.577, 3.71, 18.737], [3.642, 8.734, 20.824], [7.179, 5.318, 24.5], [3.512, 2.06, 20.604], [2.253, 3.563, 22.681], [9.994, 8.816, 24.455], [4.566, 0.154, 17.116], [6.224, 5.314, 20.708], [1.941, 1.809, 24.495], [3.078, 9.122, 17.22], [6.031, 7.068, 24.068], [3.565, 6.98, 18.908], [8.552, 8.792, 17.374], [4.938, 6.952, 20.389], [7.643, 5.301, 19.319], [0.856, 8.817, 20.569], [3.37, 1.812, 22.964], [7.182, 1.819, 24.506], [7.503, 0.069, 22.689], [4.921, 3.653, 20.352], [7.179, 8.819, 24.501], [3.369, 5.315, 22.963], [5.121, 10.338, 20.45], [2.25, 7.063, 22.676], [8.621, 8.818, 22.982], [8.788, 8.836, 20.577], [0.452, 4.951, 17.295], [1.668, 3.48, 19.119], [4.778, 0.066, 22.482], [9.999, 1.81, 24.452], [10.029, 0.056, 22.496], [10.394, 7.034, 20.351], [7.375, 1.809, 18.789], [9.745, 6.863, 10.878], [7.598, 8.618, 18.98], [6.203, 8.686, 20.674], [3.44, 5.475, 14.633], [5.356, 5.735, 15.427], [6.506, 7.011, 18.821], [4.128, 6.333, 13.023], [10.036, 0.015, 16.815], [2.238, 1.648, 18.964], [8.122, 2.445, 14.723], [0.587, 8.772, 16.181], [0.923, 5.358, 20.379], [6.421, 2.034, 13.875], [2.994, 8.713, 12.931], [9.2, 3.508, 18.595], [3.007, 4.907, 16.472], [4.272, 3.49, 14.528], [4.938, 3.572, 16.75], [1.106, 10.495, 18.714], [9.92, 7.023, 16.778], [4.139, 10.235, 15.294], [0.908, 1.689, 20.554], [1.224, 10.058, 13.984], [8.086, 6.249, 15.82]]}, "structure_after_r2SCAN": {"cell_angstrom": [10.5, 10.5, 30.0], "elements": "Si O O O O O Si O O O O O Si Si O Si O O O Si O O O Si O Si Si Si O O Si Si O Si Si Si O O O Si Si O Si O O Si O O O O O Si O Si O O O O Si O Si O Si O O O O O O O O O O O O O O O Hf Hf O O O O O Hf Hf Hf Hf O O O O O O O Hf O Hf Hf O Hf O Hf Hf O O O O O Hf O O O O O O Hf O O O Hf O O Hf Hf O Hf O O Hf O Hf Hf O Hf O O O O O O Hf Hf Y Ta O Ta O O O Y Ta Ta O O O O O O O Y O Y O O O O", "tags": "110111110011111110000100100001110110001000001000001010101010001011100111111222121221212111212211212222212221112112122112121111122212212211122211111111111111111111111111", "positions_angstrom": [[9.213, 3.121, 11.565], [3.204, 1.564, 17.184], [5.498, 1.942, 8.064], [5.289, 3.631, 11.964], [6.812, 3.615, 15.54], [3.426, 7.419, 10.59], [2.406, 6.548, 9.73], [0.434, 8.366, 11.818], [8.62, 5.064, 6.964], [3.021, 6.167, 8.27], [3.854, 1.452, 12.653], [1.92, 4.651, 13.315], [4.909, 2.562, 13.154], [10.114, 3.227, 17.018], [9.309, 3.153, 15.638], [6.552, 4.656, 11.853], [5.408, 8.263, 12.086], [2.45, 4.68, 6.061], [6.457, 4.384, 8.293], [3.416, 8.642, 6.525], [3.221, 0.674, 7.704], [8.479, 5.983, 9.338], [1.993, 8.897, 7.321], [6.089, 3.212, 7.241], [7.056, 5.042, 13.369], [8.752, 9.887, 7.586], [2.376, 6.126, 6.755], [6.188, 8.374, 8.076], [5.011, 3.895, 6.238], [9.018, 2.381, 12.991], [1.459, 4.274, 11.832], [2.821, 1.449, 11.427], [9.232, 0.253, 6.286], [6.528, 7.616, 11.082], [6.778, 5.191, 14.985], [0.744, 7.982, 7.847], [3.233, 3.182, 8.056], [9.786, 8.64, 7.758], [1.028, 7.424, 9.366], [7.53, 5.58, 8.08], [8.826, 3.444, 6.865], [0.48, 1.343, 7.904], [0.002, 1.269, 6.344], [3.533, 9.895, 5.494], [1.849, 5.346, 10.658], [3.462, 3.5, 6.457], [7.404, 2.807, 6.394], [4.726, 8.61, 7.458], [8.807, 0.345, 8.905], [3.287, 2.171, 5.55], [6.172, 5.984, 11.019], [3.953, 1.818, 8.605], [1.872, 0.15, 11.397], [2.821, 0.724, 6.097], [10.299, 4.377, 11.736], [9.991, 2.781, 5.937], [1.938, 2.808, 11.408], [9.069, 2.975, 8.407], [3.939, 7.62, 12.135], [6.768, 6.92, 7.658], [9.789, 1.638, 8.964], [0.836, 6.633, 6.917], [1.418, 9.446, 12.415], [7.237, 9.408, 7.412], [3.782, 1.483, 10.13], [9.894, 2.05, 10.539], [7.813, 3.836, 11.185], [3.229, 7.18, 5.844], [1.272, 0.677, 5.583], [8.011, 7.795, 11.601], [8.287, 0.649, 15.322], [6.208, 8.397, 9.682], [8.798, 6.53, 18.626], [3.916, 3.954, 18.454], [8.689, 4.87, 20.598], [9.724, 5.002, 24.192], [1.667, 5.008, 24.232], [7.236, 3.26, 22.424], [2.323, 8.85, 15.071], [0.519, -0.248, 23.812], [8.695, 0.102, 18.486], [9.762, 3.251, 22.235], [1.669, 8.501, 24.232], [5.942, 1.347, 17.021], [4.469, 5.014, 24.174], [9.947, -0.188, 20.087], [3.1, 8.506, 22.697], [10.225, 3.257, 20.196], [2.138, 5.055, 18.24], [3.448, -0.203, 18.923], [4.471, 1.513, 24.175], [6.019, 9.628, 18.303], [9.761, 6.754, 22.236], [4.51, 6.758, 22.215], [8.613, 1.595, 20.56], [5.858, 1.324, 20.06], [8.352, 5.009, 22.72], [0.887, 6.925, 18.335], [8.352, 1.509, 22.719], [0.52, 6.754, 23.814], [7.238, 6.761, 22.424], [5.76, -0.238, 23.807], [4.469, 8.511, 24.171], [2.2, 8.436, 18.854], [0.521, 3.253, 23.814], [1.981, -0.246, 22.414], [4.509, 3.257, 22.219], [0.412, 1.804, 17.174], [2.436, 6.883, 14.981], [3.464, 4.996, 20.656], [5.762, 3.26, 23.807], [6.402, 3.38, 18.547], [3.43, 8.429, 20.577], [6.909, 5.011, 24.236], [3.262, 1.8, 20.379], [1.984, 3.257, 22.417], [9.725, 8.51, 24.191], [4.425, -0.092, 16.923], [6.012, 5.019, 20.447], [1.671, 1.503, 24.232], [2.926, 8.892, 17.024], [5.762, 6.761, 23.804], [3.39, 6.717, 18.646], [8.391, 8.513, 17.133], [4.737, 6.637, 20.132], [7.441, 5.007, 19.051], [0.645, 8.546, 20.342], [3.101, 1.506, 22.7], [6.912, 1.513, 24.242], [7.234, -0.237, 22.425], [4.732, 3.333, 20.117], [6.909, 8.512, 24.238], [3.1, 5.008, 22.699], [4.937, 9.996, 20.225], [1.981, 6.756, 22.412], [8.352, 8.512, 22.718], [8.572, 8.543, 20.307], [0.317, 4.692, 17.095], [1.476, 3.209, 18.925], [4.508, -0.241, 22.218], [9.729, 1.503, 24.188], [9.76, -0.25, 22.233], [10.182, 6.759, 20.11], [7.206, 1.501, 18.621], [9.687, 6.81, 10.877], [7.415, 8.288, 18.7], [6.003, 8.34, 20.437], [3.332, 5.321, 14.523], [5.222, 5.573, 15.33], [6.308, 6.7, 18.541], [4.018, 6.236, 12.943], [9.87, -0.218, 16.536], [2.042, 1.374, 18.737], [7.952, 2.245, 14.561], [0.432, 8.538, 15.967], [0.702, 5.084, 20.174], [6.28, 1.871, 13.66], [2.86, 8.623, 12.854], [9.048, 3.255, 18.372], [2.855, 4.671, 16.309], [4.175, 3.369, 14.359], [4.767, 3.285, 16.562], [0.928, 10.216, 18.478], [9.807, 6.762, 16.549], [4.023, 10.02, 15.111], [0.659, 1.406, 20.316], [1.119, 10.032, 13.896], [7.942, 5.991, 15.716]]}, "run_times": ["melt and quench of 2 cells with the learned potential PET-MAD, 64 runs (168 atoms): 2,266 to 6,217 s each on 4 vCPUs (AMD EPYC, Intel Xeon).", "r²SCAN relaxation, 128 runs (168 atoms): 132 to 744 s each on 16 vCPUs (AMD EPYC, Intel Xeon).", "HSE06 single point, 4 runs (168 atoms): 416 to 631 s each on 16 vCPUs (AMD EPYC)."]}